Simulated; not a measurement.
{"film": "amorphous Ga–Sn oxide (Ga:Sn = 1:1)", "defect": "one added H", "series": "Added H atoms in amorphous Ga–Sn oxide (Ga:Sn = 1:1), from site to site", "method": "Plane-wave PAW DFT in our DFT code, at the one k-point (¼, ¼, ¼) and at the film's own fixed lattice. r²SCAN found the structures, with the middle of a smooth cutoff at 330 eV in the searches and then at 540 eV. HSE06, DD-PBE0 and HISS are single points at those structures, at 510 eV. DD-PBE0 has 1/ε∞ = 0.279 of exact exchange, by the film's calculated ε∞, and HISS is a double range-separated hybrid. An even number of electrons was relaxed without spin, and then tested for a lower magnetic state in r²SCAN, but in the hybrids only at saddles with a narrow gap. \"HSE06, relaxed\" is no single point, but has each structure converged again in HSE06. At each charge DFT relaxed starting structures about the site, and for a full shell that stayed there a learned potential proposed more. The lowest form at the site was taken, which needn't be the lowest in the cell. Where hops were searched, it then settled, step by step, into any lower minimum that it reaches with its electrons kept, either over less than 0.2 eV or, if that minimum is no hop away, by a way no higher than its lowest hop. Values are for the settled form unless they say otherwise. H was searched throughout one sphere, of radius 3.5 Å about an O, so its forms lie at different places. At +1 it's a hydroxyl. At −1 it was searched as H⁻ on metal, and separately as a hydroxyl beside two electrons that metals trap within 4.2 Å of the H, and a level takes the lower of those in each method unless it says otherwise. That second search mostly began by drawing two metals together as the O between them made way, or by making room for a lone pair on any Sn, Sb or Ge. It had no learned potential, hops or settling, so how fast its form arises is unknown, and charge 0 wasn't started from it. A formation energy has the Fermi level at the conduction edge, counts O from ½O₂ and H from ½H₂ at rest, and has Kumagai and Oba's correction for a charge's images. A level (q/q′) is the Fermi level at which those charges tie. Levels are counted from the same method's conduction edge in the perfect cell, with its atoms at rest, so a negative one is in the gap and a positive one in the band. That edge is at Γ, from a 2×2×2 mesh. Electrons that spread over more than a quarter of the atoms are the band's, and give no value. Atoms' shares and charges, lengths and harmonic wavenumbers are r²SCAN's. A free energy adds the ideal gas and three modes for each atom that comes or goes, and no other change in the film's vibrations or edges. To see whether the glass itself had relaxed, each full shell's form was undone, with any missing O put back in the best of up to 25 holes. A form one hop away wasn't, and may include such a gain. It's the end of one of the lowest few hops, and others may end lower. A metal counts as bonded to O and to H within 2.35 and 2.2 Å for Ga and 2.6 and 2.35 Å for Sn. A bond to O is broken or made if it passes that by 0.15 Å on both sides. Coordinates are in Å from the O, the vacant site, the H or the middle of two H.", "film's_making": "The film is modelled by 6 cubic and periodic cells of 154 atoms, with no surface and no hydrogen of their own. They're fully oxidised (Ga at +3, Sn at +4), so no cation dopes them, and they have no carriers. A learned potential cooled each from a melt, at 30 K/ps from 1,900 to 700 K, at no pressure. Its cations began mixed at random, and cells so small can't show whether they would separate. r²SCAN relaxed the cells to zero pressure, though a cube keeps a shear stress, mostly of 1 to 2 GPa, and aged them: it put a vacancy (neutral, and +2) or a proton at each O, or a hydride beside each metal atom, relaxed, undid that and relaxed again, and kept forms that were over 0.04 eV lower with no O–O or metal–metal bond. A wider search can still find lower ones. A sputtered or ALD film isn't made so, and its structure may differ.", "known_errors": "A random sample of defects was repeated, across some tens of amorphous oxides of In or Sn with various other cations. At the same structures, 34 r²SCAN levels differed in VASP by 0.03 eV, and 70 formation energies by 0.05 (root mean squares; 2 and 4% of the gap). From each method's conduction edge, 136 levels lay on average 0.53 eV higher in r²SCAN than in the RPA with G₀W₀'s edge, and 0.38 higher in HSE06 (20 and 14% of G₀W₀'s gap). DD-PBE0's and HISS's differed from the RPA's by 2 and 4% of it (root mean squares), though their gaps are 19 and 23% wider. None of those was a one-electron level, or that of a hydroxyl's own search. At 16 sites in ten oxides with other cations than In, Ga and Zn, about 50% more starts were added to r²SCAN's search for a hydroxyl at −1. Fourteen kept their energy within 0.05 eV. One came out 0.09 eV higher, and one 0.74 lower, which lowers its level by about a third of r²SCAN's gap. The following tests are of the same methods in amorphous In–Ga–Zn oxides. At 34 sites r²SCAN's search was repeated with twice the effort and another seed. Of their 60 forms, 49 kept their energy within 0.05 eV. Seven came out lower, by up to 0.4 eV (about 30% of r²SCAN's gap), and four higher, by up to 0.75. Forms in five compositions were relaxed again in cells eight times as large, in r²SCAN at the lower cutoff and with no new search. Some bare vacancies then gave their electrons to the band, and fell by 0.4 to 1.5 eV (30% of r²SCAN's gap or more), so the small cell can hold forms that a film wouldn't. They were all three neutral ones whose filled level lay within 0.3 eV of the conduction edge, three of 13 from there to 0.7, and seven of nine at +1 within 0.6, but none of 13 deeper forms. With electrons kept at the defect, 39 levels moved by 0.05 eV (root mean square; 4% of that gap), and 81 formation energies by 0.06, but 20 others, in which more than five atoms move over 0.5 Å, by 0.18 (15%). Those tests were made before the hydroxyl was searched at −1. With about twice the starts its energy stayed within 0.05 eV at 17 of 24 sites, fell at six, by up to 0.3 eV (about 25% of r²SCAN's gap), and rose at one, by 0.4. A site then also starts from the whole cell's other minima, which lowered about one in eight, by a median of 0.3 eV and up to 1.2. Others may be missed by as much. In cells eight times as large, 20 forms with two electrons trapped beside one H were relaxed again too. Five of the nine whose filled level lay over r²SCAN's conduction edge or within 0.3 eV of it gave them to the band, but none of 11 deeper ones. With their electrons kept, their levels moved by 0.05 eV (root mean square; 3% of r²SCAN's gap). With the hydroxyl, 13 r²SCAN levels differed in VASP by 0.02 eV (2% of the gap), and 11 lay on average 0.57 eV over the RPA's, HSE06's 0.36 over, DD-PBE0's 0.04 under and HISS's 0.06 over (19, 12, 1 and 2% of G₀W₀'s gap). The correction for images puts its whole charge at the H, which by a model of two point charges lowers its level by about 0.02 eV.", "lab_check": "Nothing that this method gives for defects in this film has been checked against measurements. Against six measured amorphous oxides with Sn or Mg, HSE06's gaps were on average 31% too narrow, and HISS's and DD-PBE0's 12 and 15% off (root mean squares). What follows is of the same method in oxides of In, Ga and Zn alone. We found no measured thermodynamic level or formation energy of this defect in an amorphous film, so those and their trends with composition are unchecked. r²SCAN and HSE06 make H a shallow donor in crystalline ZnO, In₂O₃ and β-Ga₂O₃, as H or muonium is observed to be, while DD-PBE0 and HISS put its (+1/−1) level 0.3 eV under β-Ga₂O₃'s conduction edge. In dense amorphous InGaZnO₄ each method makes the lowest H⁺ stabler than the lowest H⁻ up to the conduction edge, in all eight cells, and in HSE06 no neutral atom was stable at any of 58 sites, as measured carriers and muons imply. A hydroxyl beside two trapped electrons, which was searched after that check, is stabler than the cell's lowest H⁺ at the edge in one of them in DD-PBE0 and HISS, and in none in r²SCAN or HSE06. With no bar set, H⁻'s filled level there (at the 50 or so sites where it stood out from the valence band) was on average 27% shallower in HSE06 than a measured state that grows with H but may be OH's, and 3 to 6% deeper in HISS and DD-PBE0. Five of hydrogen's harmonic wavenumbers in crystalline ZnO and In₂O₃ were 5.3% from measured ones in r²SCAN (root mean square, with the stretches' anharmonicity taken out), which just misses our bar of 5%. HSE06's gap of amorphous InGaZnO₄ is 21% under measured ones, and DD-PBE0's and HISS's are 8 to 9% over.", "cell": {"atoms": "Ga28 Sn28 O98", "side_Å": 12.4, "film's_density_g/cm³": 5.95}, "site": "cell 1, site 95, an O that was chosen at random, apart from its cell's others", "cell's_gap_eV": {"r²SCAN": 1.47, "HSE06": 2.53, "DD-PBE0": 3.52, "HISS": 3.53, "HSE06, relaxed": 2.62}, "calculated_static_permittivity_in_the_correction": 12.2, "charges": [{"charge": "+1", "starting_structures": "62, of which 15 went to another place or bonding", "hydrogen_is": "a hydroxyl", "hydrogen": [{"nearest_O_Å": 0.983, "next_O_Å": 1.87, "between_those_O_Å": 2.77, "nearest_O's_metals": "Sn at 2.13 Å (6 O), Sn at 2.23 Å (6 O), Sn at 2.46 Å (6 O)", "Bader_charge_e": 0.61}], "from_the_chosen_site_Å": 2.94, "film's_change": {"furthest_move": "O by 0.33 Å"}, "atoms_within_3.5_Å_xyz": "H 0.00 0.00 0.00; O -0.76 0.60 -0.18; O 1.04 -1.04 1.15; O 1.38 1.80 -0.88; Sn -2.45 -0.62 0.25; O -1.31 -2.23 -0.21; O -1.28 -0.89 2.12; Sn -0.41 1.62 -2.12; Sn 0.28 2.68 0.62; Ga -0.15 -2.54 1.22; O 0.00 -0.05 -2.92; O 1.11 1.71 2.11; Sn 0.42 0.05 2.91; Sn 2.50 -1.86 -0.08; O -1.00 3.08 -0.91; O 1.11 -3.25 -0.14; O 3.46 -0.04 -0.11", "H's_wavenumbers_cm⁻¹": [3396, 1100, 864], "formation_energy_eV": {"r²SCAN": -0.89, "HSE06": -0.78, "DD-PBE0": -0.39, "HISS": -0.5, "HSE06, relaxed": -0.74}, "of_which_the_images'_correction_in_r²SCAN_eV": 0.11, "a_lower_form_one_hop_away": {"hop": "the proton moves to another O", "barrier_in_r²SCAN_eV": 1.08, "formation_energy_eV": {"r²SCAN": -0.99, "HSE06": -0.87, "DD-PBE0": -0.48, "HISS": -0.6, "HSE06, relaxed": -0.83}}, "to_add_for_a_free_energy_eV": {"for its H, against 0.05 bar of H₂": {"100 °C": 0.45, "250 °C": 0.57}}}, {"charge": "0", "searched_without": "any start from the hydroxyl beside trapped electrons, which with one electron may be a form too, and the lowest", "starting_structures": "2, of which 2 gave electrons to the conduction band", "no_form": "r²SCAN found none here, and the hybrids weren't tried."}, {"charge": "−1", "searched_as": "H⁻ on metal", "starting_structures": "45, of which 2 went to another place or bonding and 17 gave electrons to the conduction band", "hydrogen_is": "H on metal", "hydrogen": [{"nearest_O_Å": 2.185, "its_metals": "Sn at 1.72 Å (5 O)", "Bader_charge_e": -0.37}], "from_the_chosen_site_Å": 3.34, "film's_change": {"furthest_move": "O by 0.59 Å", "move_over_0.5_Å": "1 O", "bonds_broken": "1 Ga–O"}, "atoms_within_3.5_Å_xyz": "H 0.00 0.00 0.00; Sn 0.98 1.36 0.41; O -0.05 -0.84 -2.02; O 0.18 0.99 2.32; O 2.54 0.07 0.90; O -0.88 2.53 0.41; Ga 1.06 0.60 -2.57; O 1.52 1.95 -1.43; O -1.84 -2.31 -0.86; O -0.87 -1.63 2.50; Sn 0.03 -2.78 -1.44; Sn -2.17 -0.73 -2.20; Ga 0.56 -0.58 3.16; O -1.71 1.05 -2.79; Sn -1.50 2.15 2.29", "H's_wavenumbers_cm⁻¹": [1869, 801, 612], "highest_filled_Kohn–Sham_level_with_over_8%_on_H,_where_near_or_over_the_valence_edge_eV": {"r²SCAN": -0.82, "HSE06": -1.64, "DD-PBE0": -2.59, "HISS": -2.45, "HSE06, relaxed": -1.68}, "formation_energy_eV": {"r²SCAN": 1.86, "HSE06": 1.69, "DD-PBE0": 1.24, "HISS": 1.2, "HSE06, relaxed": 1.64}, "of_which_the_images'_correction_in_r²SCAN_eV": 0.12, "a_lower_form_one_hop_away": {"hop": "from H on metal to a hydroxyl", "barrier_in_r²SCAN_eV": 0.32, "formation_energy_eV": {"r²SCAN": 1.15, "HSE06": 0.93, "DD-PBE0": 0.53, "HISS": 0.64, "HSE06, relaxed": 0.86}}, "to_add_for_a_free_energy_eV": {"for its H, against 0.05 bar of H₂": {"100 °C": 0.32, "250 °C": 0.44}}}, {"charge": "−1", "searched_as": "a hydroxyl beside two trapped electrons", "starting_structures": "126, of which 20 went to another place or bonding, 53 gave electrons to the conduction band and 8 trapped their charge elsewhere in the film", "hydrogen_is": "a hydroxyl", "hydrogen": [{"nearest_O_Å": 1.023, "next_O_Å": 1.52, "between_those_O_Å": 2.5, "nearest_O's_metals": "Ga at 1.87 Å (5 O), Sn at 2.13 Å (4 O)", "Bader_charge_e": 0.65}], "trapped_electrons": {"of_the_highest_filled_level": "Sn with 4 O has 31% (and gains 0.90 e)"}, "from_the_chosen_site_Å": 2.9, "film's_change": {"furthest_move": "O by 1.11 Å", "move_over_0.5_Å": "2 O and 1 Sn", "bonds_broken": "1 Sn–O", "bonds_made": "1 Sn–O"}, "atoms_within_3.5_Å_xyz": "H 0.00 0.00 0.00; O 0.87 -0.39 -0.36; O -0.98 0.51 1.04; Sn 1.70 -0.68 1.58; Ga 0.61 -1.55 -1.82; O 1.65 1.48 1.43; O -1.49 -1.21 -2.16; Ga -2.13 1.95 0.83; O 0.57 2.59 -1.45; O -0.01 -1.35 2.75; O -0.21 -2.96 -0.82; Ga 1.82 2.60 -0.02; Sn -1.53 0.00 2.90; O 0.94 -0.33 -3.24", "H's_wavenumbers_cm⁻¹": [2636, 1241, 988], "trapped_electrons'_Kohn–Sham_level_eV": {"r²SCAN": -0.04, "HSE06": -0.51, "DD-PBE0": -1.34, "HISS": -0.9, "HSE06, relaxed": -0.76}, "formation_energy_eV": {"r²SCAN": 0.39, "HSE06": 0.16, "DD-PBE0": -0.23, "HISS": -0.03, "HSE06, relaxed": 0.1}, "of_which_the_images'_correction_in_r²SCAN_eV": 0.11, "to_add_for_a_free_energy_eV": {"for its H, against 0.05 bar of H₂": {"100 °C": 0.42}}, "relaxed_at_+1,_in_r²SCAN_at_the_lower_cutoff": {"over_the_form_given_at_+1_eV": 0.2, "film's_furthest_atom_from_its_first_place_Å": 0.38}}], "level_(+1/−1)_from_the_conduction_edge_eV": {"r²SCAN": 0.64, "HSE06": 0.47, "DD-PBE0": 0.08, "HISS": 0.23, "HSE06, relaxed": 0.42}, "that_level_with_each_form_at_−1_eV": {"searched as H⁻ on metal": {"r²SCAN": 1.38, "HSE06": 1.23, "DD-PBE0": 0.81, "HISS": 0.85, "HSE06, relaxed": 1.19}, "searched as a hydroxyl beside two trapped electrons": {"r²SCAN": 0.64, "HSE06": 0.47, "DD-PBE0": 0.08, "HISS": 0.23, "HSE06, relaxed": 0.42}}, "that_level_with_the_lower_forms_one_hop_away_eV": {"r²SCAN": 0.69, "HSE06": 0.52, "DD-PBE0": 0.13, "HISS": 0.28, "HSE06, relaxed": 0.46}, "stable_charge_at_the_conduction_edge,_before_any_hop": {"r²SCAN": "+1", "HSE06": "+1", "DD-PBE0": "+1", "HISS": "+1", "HSE06, relaxed": "+1"}, "those_methods_agree_on_it": true, "repeats": [{"method": "Exact exchange with RPA correlation in our DFT code, on r²SCAN's orbitals, with a screening cutoff of 200 eV and at the same k-point and structures. The program warns of so coarse a mesh, but in one InGaZnO₄ cell a 2×2×2 one moved a level and two barriers by under 0.01 eV (about 1% of a barrier). The gap and the edge are G₀W₀'s, on r²SCAN, with a 2×2×2 mesh and a screening cutoff of 100 eV, and the images' correction is r²SCAN's.", "cell's_gap_eV": 2.96, "level_(+1/−1)_with_the_first_form_at_−1,_from_the_conduction_edge_eV": 0.73}], "notes": ["In the second form at −1, in r²SCAN, the highest filled level lies over the conduction edge or within 0.3 eV of it, so in a larger cell the band may take its electrons."], "note_on_the_runs": "A run of rough relaxations has up to four, with the time of all and the steps of the longest.", "run_times": ["rough r²SCAN relaxations of a search, in our DFT code, 67 runs (154 to 155 atoms): 58 to 1,987 s each on 4 vCPUs (AMD EPYC, Intel Xeon).", "relaxations with a learned potential, and not DFT, 2 runs (155 atoms): 6 s each on one shared H100.", "r²SCAN relaxation and single point, in our DFT code, 4 runs (154 to 155 atoms): 116 to 523 s each on 8 vCPUs (AMD EPYC, Intel Xeon).", "single points in HSE06, DD-PBE0, HISS, with the search for lower states, in our DFT code, 4 runs (154 to 155 atoms): 550 to 1,729 s each on 16 vCPUs (AMD EPYC, Intel Xeon).", "HSE06 relaxation and single point, in our DFT code, 4 runs (154 to 155 atoms): 313 to 584 s each on 16 vCPUs (AMD EPYC, Intel Xeon).", "r²SCAN force constants by finite differences, in our DFT code, 3 runs (155 atoms): 259 to 373 s each on 8 vCPUs (AMD EPYC, Intel Xeon).", "the molecule H₂ in each method, in our DFT code (2 atoms): 52 s on one H200.", "single point with r²SCAN, then GW, in our DFT code (154 atoms): 37 s on one H100.", "single point with r²SCAN, then the RPA, in our DFT code, 2 runs (155 atoms): 69 s each on one H100.", "single points in r²SCAN, HSE06, DD-PBE0, HISS, with the search for lower states, in our DFT code (154 atoms): 1,851 s on 32 vCPUs (AMD EPYC).", "single points in HSE06, with the search for lower states, in our DFT code (154 atoms): 43 s on one H100."]}